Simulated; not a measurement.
{"formula": "TlErSe2", "space_group": "R-3m", "property": "Seebeck coefficient against doping and temperature", "of": {"carriers": "electrons"}, "method": {"name": "Boltzmann equation at a constant relaxation time, on r²SCAN's bands with spin–orbit coupling and without rVV10", "program": "VASP 6.6.1 and BoltzTraP2 26.3.1", "known_error": "In our only tests with gaps over 1 eV in r²SCAN, on three oxides and TiCoSb, whose gaps reach 2.2 eV, it fell short of all 14 measured coefficients, typically by a third."}, "notes": ["The bands are VASP's, with its own PAW files, since our DFT code can't give spin–orbit coupling with the PAW files that we made to hold 4f in the core. So their gap without the coupling can differ from the ground state's.", "BoltzTraP2 interpolated the bands from 243 k-points that symmetry leaves distinct, and misses further points near the edges by about 1 meV.", "Each mass is that of one parabolic band with as many electrons and the same conductivity or Seebeck coefficient.", "The values without an axis are for grains of all orientations side by side.", "While one sign of carrier conducts, the coefficient depends on how the relaxation time changes with energy, and not on its length. The second set of values has scattering in proportion to the density of states, which in doped crystals missed measurements by more, nearly always falling short, and sometimes had the wrong sign.", "Doping only moves the Fermi level in the static crystal's bands, which is crude at 10²¹ per cm³. Phonon drag and polarons are left out, and whether the crystal can be so doped or so heated isn't calculated.", "The remaining notes are on the crystal's structure and ground state.", "Er is calculated as trivalent, with its 4f electrons held in the core, so their moment and levels are left out. Its PAW file is pslibrary's, regenerated with an added f projector that was set by agreement with VASP.", "The gap in r²SCAN+rVV10 is typically 20 to 30% too narrow, by our tests.", "With spin–orbit coupling a gap in r²SCAN+rVV10 is usually too narrow, so it needn't be nearer the real one than the gap without.", "The ground state's values with spin–orbit coupling are our DFT code's without it, plus the changes that VASP finds in r²SCAN, since our DFT code can't add it with our PAW files that hold 4f electrons in the core."], "caution": "Some of these results are doubtful; see the notes after them.", "structure": {"cell": {"a": 4.091, "c": 23.101}, "sites": [["Tl", "3a", 0, 0, 0], ["Er", "3b", 0, 0, 0.5], ["Se", "6c", 0, 0, 0.2346]], "relaxed_in": "r²SCAN+rVV10", "starting_structure": "a calculated one from the Materials Project"}, "values": {"net_doping_per_cm3": [1e+18, 1e+19, 1e+20, 1e+21], "seebeck_coefficient_microvolt_per_K": {"300 K": [-621, -423, -227, -71], "600 K": [-706, -508, -311, -137], "900 K": [-758, -564, -368, -184]}, "seebeck_coefficient_with_scattering_by_density_of_states_microvolt_per_K": {"300 K": [-592, -394, -201, -37], "600 K": [-660, -461, -264, -79], "900 K": [-605, -504, -307, -121]}, "seebeck_coefficient_by_axis_microvolt_per_K": {"a": {"300 K": [-630, -432, -237, -83], "600 K": [-724, -526, -330, -156], "900 K": [-781, -586, -389, -204]}, "c": {"300 K": [-611, -412, -217, -54], "600 K": [-682, -483, -286, -104], "900 K": [-718, -527, -330, -141]}}, "conductivity_over_relaxation_time_1e18_per_ohm_m_s": {"300 K": [0.027, 0.27, 2.8, 28], "600 K": [0.028, 0.28, 2.8, 27], "900 K": [0.026, 0.26, 2.6, 25]}, "conductivity_over_relaxation_time_by_axis_1e18_per_ohm_m_s": {"a": {"300 K": [0.021, 0.21, 2.2, 25], "600 K": [0.024, 0.24, 2.4, 26], "900 K": [0.025, 0.25, 2.5, 26]}, "c": {"300 K": [0.04, 0.4, 4.0, 34], "600 K": [0.035, 0.35, 3.5, 29], "900 K": [0.029, 0.29, 2.9, 24]}}, "undoped_seebeck_coefficient_microvolt_per_K": {"900 K": 360}, "undoped_seebeck_coefficient_with_scattering_by_density_of_states_microvolt_per_K": {"900 K": 711}, "undoped_seebeck_coefficient_by_axis_microvolt_per_K": {"a": {"900 K": 224}, "c": {"900 K": 486}}, "undoped_conductivity_over_relaxation_time_1e18_per_ohm_m_s": {"900 K": 0.0032}, "undoped_conductivity_over_relaxation_time_by_axis_1e18_per_ohm_m_s": {"a": {"900 K": 0.0023}, "c": {"900 K": 0.005}}, "undoped_carriers_of_each_sign_per_cm3": {"900 K": 2.8e+16}, "fermi_level_above_the_conduction_band_bottom_eV": {"300 K": [-0.13, -0.07, 0.0, 0.13], "600 K": [-0.3, -0.18, -0.06, 0.11], "900 K": [-0.5, -0.32, -0.14, 0.08]}, "conductivity_mass_in_electron_masses": {"300 K": [1.0, 1.0, 1.0, 1.0], "600 K": [1.0, 1.0, 1.0, 1.0], "900 K": [1.1, 1.1, 1.1, 1.1]}, "seebeck_mass_in_electron_masses": {"300 K": [2.7, 2.7, 2.6, 2.5], "600 K": [2.6, 2.6, 2.6, 2.7], "900 K": [2.7, 2.7, 2.7, 2.8]}, "highest_power_factor_over_relaxation_time_1e10_W_per_m_K2_s": {"300 K": 17, "600 K": 51, "900 K": 86}, "doping_at_that_power_factor_per_cm3": {"300 K": 3e+20, "600 K": 1e+21, "900 K": 1e+21}, "seebeck_coefficient_at_that_power_factor_microvolt_per_K": {"300 K": -146, "600 K": -137, "900 K": -184}, "gap_of_these_bands_eV": 1.3}, "ground_state": {"method": "r²SCAN+rVV10", "program": "our DFT code", "energy_above_hull_meV_per_atom": 0, "magnetic_order_without_4f_moments": "none"}, "notes_on_the_results": {"notes": ["The bands have a gap of 1.30 eV, against a gap of 1.43 eV without spin–orbit coupling. The 4f electrons of Er are held in the core. That leaves out their moments, which would scatter the carriers, and their levels, which may lie in the gap and trap them.", "Within 0.3 eV of their bottom, the conduction bands have minima at the zone-boundary point k = (0, 0.5, 1) (3 valleys) and at the zone-boundary point k = (0, 0.5, 1) (3 valleys, 0.20 eV higher). Here k is in the reciprocal axes of the conventional cell. Valleys with a barrier of under 15 meV between them count as one.", "At 900 K and light doping, the undoped crystal's own electrons and holes shrink the second set's values, which then hang on the gap.", "The undoped values hang on the gap, and the coefficient above all on the assumption that electrons and holes have the same relaxation time. At 900 K they hold only for a perfect crystal, since a real one's defects can outnumber so few carriers. At 300 and 600 K the gap is too wide for the sums to give them.", "The highest power factor is sought among the dopings of 10¹⁷ to 10²¹ per cm³ that give the coefficient the carriers' own sign, and leave the Fermi level within 0.5 eV of the gap. At 600 and 900 K it is still rising at one of those limits.", "The remaining notes are on the crystal's structure and ground state.", "The ground state's band edges weren't searched for again with spin–orbit coupling, so its gap with that may be too wide."]}, "run_times": {"this_property": ["VASP, r²SCAN single point, 2 runs (4 atoms): 15 s (49 k-points, light settings) and 48 s (242 k-points) on 4 vCPUs (AMD EPYC).", "VASP, r²SCAN single point with band energies (4 atoms, 100 k-points, bands at 96 k-points): 93 s on 4 vCPUs (AMD EPYC).", "VASP, r²SCAN+SOC single point with band energies, 3 runs (4 atoms, 100 k-points): from 3.5 min (bands at 48 k-points) to 6.9 min (bands at 142 k-points) on 16 vCPUs (AMD EPYC), summing to 14 min.", "BoltzTraP2, band interpolation and Boltzmann transport (4 atoms, 4 bands, 243 irreducible k-points): 5 s on 4 vCPUs (Intel Xeon).", "BoltzTraP2, band interpolation and search for valleys (4 atoms, 4 bands, 243 irreducible k-points): 3 s on 4 vCPUs (Intel Xeon).", "Together these used 4.0 vCPU-hours."]}}